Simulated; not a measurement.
{"formula": "RbBiO2", "space_group": "C2/c", "property": "orbital make-up of the electronic states", "method": {"name": "r²SCAN, with Löwdin's projections of the states", "program": "our DFT code", "known_error": "In our tests on 61 crystals, our DFT code and VASP agreed within 0.05 eV on a centre and 1 point on a share nine times in ten, but another choice of orbitals often changes a share by 10 to 60% of itself, and typically moves a centre by 0.1 eV, or by 0.3 for an early metal's d and 0.7 for a metal's p."}, "notes": ["Our DFT code projects the states on free atoms' orbitals, made orthogonal by Löwdin's method, and our own script averages over energy, so counts and shares are approximate.", "A shell's centre is the mean energy of the middle 80% of its filled states, over all its element's atoms, and its marks are the means around their 10% and 90% points. Its count includes its share of the bonds, so a formally empty shell has one too.", "What a shell has below the lowest energy that is counted, as in the 2s bands of N, O and F, is left out, so its count can be short.", "Energies are from the valence-band top, and states are counted down to −12 eV, or −17 for Rb 4p and Bi 6s. A shell may have gaps between its marks, so its centre is a mean and needn't be a level. Weight in a distant band can pull a mark far out, and the centre too.", "The shares of the highest filled and the lowest empty state are means over any states that are degenerate with them. Those within 0.3 eV can differ, since a flatter band nearby can outweigh that state.", "The rest of the states lies in shells that aren't named, such as most elements' outer s, or in no orbital, as between the atoms. Most metals' empty p shells aren't projected on, so their neighbours' counts and shares take in part of that weight.", "These states are calculated without spin–orbit coupling, which would split Bi 6p and Rb 4p."], "values": {"filled_shells": {"Rb 4p": {"electrons_per_atom": 6.0, "centre_eV": -9.87, "lower_mark_eV": -10.2, "upper_mark_eV": -9.6}, "Bi 6s": {"electrons_per_atom": 1.6, "centre_eV": -8.53, "lower_mark_eV": -10.0, "upper_mark_eV": -2.6}, "Bi 6p": {"electrons_per_atom": 1.6, "centre_eV": -2.96, "lower_mark_eV": -4.5, "upper_mark_eV": -0.9}, "O 2p": {"electrons_per_atom": 5.1, "centre_eV": -1.92, "lower_mark_eV": -4.5, "upper_mark_eV": -0.8}}, "shares_within_0.3_eV_of_the_valence_band_top_percent": {"O 2p": 72, "Bi 6p": 13, "Bi 6s": 11, "the rest": 4}, "shares_within_0.3_eV_of_the_conduction_band_bottom_percent": {"Bi 6p": 70, "O 2p": 10, "Bi 6s": 1, "the rest": 19}, "shares_of_the_highest_filled_state_percent": {"O 2p": 70, "Bi 6p": 17, "Bi 6s": 10, "the rest": 3}, "shares_of_the_lowest_empty_state_percent": {"Bi 6p": 75, "O 2p": 8, "the rest": 17}}, "structure": {"cell": {"a": 8.089, "b": 8.503, "c": 5.982, "beta": 123.83}, "sites": [["Rb", "4e", 0, 0.1345, 0.25], ["Bi", "4e", 0, 0.5971, 0.25], ["O", "8f", 0.1818, 0.4403, 0.2149]], "relaxed_in": "r²SCAN", "starting_structure": "a calculated one from the Materials Project"}, "ground_state": {"method": "r²SCAN", "program": "our DFT code", "energy_above_hull_meV_per_atom": 0, "magnetic_order": "none"}, "notes_on_the_results": {"notes": ["The highest energy at which Rb 4p holds most of the states is −9.50 eV, with no empty range between that and the next filled states.", "The remaining notes are on the crystal's structure and ground state.", "Without spin–orbit coupling, a wide gap in r²SCAN of an oxide of Bi is typically within about 10% of the measured edge of absorption."]}, "run_times": {"this_property": ["Our DFT code, r²SCAN single point with density of states (8 atoms, 5×5×5 k-mesh, 11×11×11 k-mesh for the density of states): 18 s on 16 vCPUs (AMD EPYC)."]}}